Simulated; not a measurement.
{"series": "Adatoms on one layer of pseudomorphic Ru on Rh(111)", "what_changes": "the adatom", "about": "These values are gathered from the members' own records, and the series may have further members that aren't given here. A pair of members is compared in the methods that have both. The methods disagree on it if two put it in opposite orders, each by more than any stated margin, and it's otherwise too close to tell if one is within that margin. Signs are counted likewise. A percentage is null where the mean size is within the margin. Agreement between methods doesn't show that they're right.", "quantities": [{"quantity": "barrier for hopping, in the easiest direction, in eV", "methods_and_checks": ["Plane-wave PAW in the DFT code. Sites and paths were searched on a learned potential that was corrected to each member's first method, and were converged in every semilocal one, while any hybrid's values are single points. A barrier for hopping is the highest saddle on the lowest route that was found from the adatom's lowest site to a copy of it, less that site's energy. On flat faces, mostly of metals, r²SCAN+rVV10's barriers have a median error of 26% against 87 measurements, which misses our mark of 20%. No strained, capped, alloyed or partly covered metal was among them."], "members": [{"member": "Co", "note": "Its own record lists a doubt.", "PBEsol": 0.295, "r²SCAN+rVV10": 0.212, "RPBE": 0.231}, {"member": "Cu", "note": "Its own record lists a doubt.", "PBEsol": 0.122, "r²SCAN+rVV10": 0.12, "RPBE": 0.099}, {"member": "Mo", "note": "Its own record lists a doubt.", "PBEsol": 0.504, "r²SCAN+rVV10": 0.5, "RPBE": 0.455}, {"member": "Ru", "note": "Its own record lists a doubt.", "PBEsol": 0.5, "r²SCAN+rVV10": 0.414, "RPBE": 0.452}, {"member": "Rh", "note": "Its own record lists a doubt.", "PBEsol": 0.376, "r²SCAN+rVV10": 0.377, "RPBE": 0.354}, {"member": "W", "note": "Its own record lists a doubt.", "PBEsol": 0.554, "r²SCAN+rVV10": 0.556, "RPBE": 0.515}], "agreement": {"margin": 0.02, "all methods": {"on_each_member's_sign": {"agree": 6, "disagree": 0}, "on_each_pair's_order": {"agree": 14, "disagree": 0, "too_close_to_tell": 1}}, "r²SCAN+rVV10 against PBEsol": {"on_each_member's_sign": {"agree": 6, "disagree": 0}, "on_each_pair's_order": {"agree": 14, "disagree": 0, "too_close_to_tell": 1}, "mean_difference": -0.0287, "mean_absolute_difference_as_percent_of_the_mean_size": 7.6, "mean_absolute_difference_in_changes_between_members_as_percent_of_their_mean_size": 23.8}, "RPBE against PBEsol": {"on_each_member's_sign": {"agree": 6, "disagree": 0}, "on_each_pair's_order": {"agree": 14, "disagree": 0, "too_close_to_tell": 1}, "mean_difference": -0.0408, "mean_absolute_difference_as_percent_of_the_mean_size": 10.4, "mean_absolute_difference_in_changes_between_members_as_percent_of_their_mean_size": 10.2}}}, {"quantity": "adsorption energy, in eV", "methods_and_checks": ["Plane-wave PAW in the DFT code. Sites and paths were searched on a learned potential that was corrected to each member's first method, and were converged in every semilocal one, while any hybrid's values are single points. An adsorption energy is from the clean slab and the free atom, and is negative where the atom binds. Against 26 measured adsorption energies of metal atoms, nearly all on metals, r²SCAN+rVV10's median error is 26% (0.53 eV; always guessing the measured median gives 15%), and it binds too strongly in 21. That misses our mark of 10%."], "members": [{"member": "Co", "note": "Its own record lists a doubt.", "PBEsol": -4.991, "r²SCAN+rVV10": -4.218, "RPBE": -3.744}, {"member": "Cu", "note": "Its own record lists a doubt.", "PBEsol": -3.673, "r²SCAN+rVV10": -3.706, "RPBE": -2.843}, {"member": "Mo", "note": "Its own record lists a doubt.", "PBEsol": -6.499, "r²SCAN+rVV10": -5.468, "RPBE": -5.197}, {"member": "Ru", "note": "Its own record lists a doubt.", "PBEsol": -6.521, "r²SCAN+rVV10": -5.57, "RPBE": -5.074}, {"member": "Rh", "note": "Its own record lists a doubt.", "PBEsol": -5.925, "r²SCAN+rVV10": -5.143, "RPBE": -4.601}, {"member": "W", "note": "Its own record lists a doubt.", "PBEsol": -8.047, "r²SCAN+rVV10": -7.254, "RPBE": -6.723}], "agreement": {"margin": 0.02, "all methods": {"on_each_member's_sign": {"agree": 6, "disagree": 0}, "on_each_pair's_order": {"agree": 14, "disagree": 1}}, "r²SCAN+rVV10 against PBEsol": {"on_each_member's_sign": {"agree": 6, "disagree": 0}, "on_each_pair's_order": {"agree": 15, "disagree": 0}, "mean_difference": 0.716, "mean_absolute_difference_as_percent_of_the_mean_size": 12.2, "mean_absolute_difference_in_changes_between_members_as_percent_of_their_mean_size": 21.7}, "RPBE against PBEsol": {"on_each_member's_sign": {"agree": 6, "disagree": 0}, "on_each_pair's_order": {"agree": 14, "disagree": 1}, "mean_difference": 1.25, "mean_absolute_difference_as_percent_of_the_mean_size": 21.0, "mean_absolute_difference_in_changes_between_members_as_percent_of_their_mean_size": 12.3}}}]}